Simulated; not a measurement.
{"material": "amorphous SiO₂/largely crystalline HfO₂ with an oxide layer of 75% Zr and 25% Ga", "family": "dipole layers between amorphous silica and largely crystalline hafnia", "design": {"dopant": "Ga", "codopant": "Zr", "share": 75}, "added_cations_1e14_per_cm2": {"Ga": 1.81, "Zr": 5.44}, "method": "Learned potentials made this structure. NEP89 quenched the two films, and PET-MAD relaxed them, and then, with every mass set to 25 u, melted the middle of the stack at 5000 K, held it at 3200 K for 4.5 ps, cooled it to 1400 K in 9 ps and then to 100 K, and relaxed it. r²SCAN at 500 eV (PAW, Γ point, dipole correction) then relaxed it for up to 12 steps, towards 0.12 eV/Å. Atoms tagged 0 stayed where the potentials put them, and those tagged 2 moved as one body. The undoped stacks' and crystalline oxides' values were calculated beforehand in the DFT code, with the same PAW files. A threshold shift is the vacuum step of a blank, which is the same stack with a layer of HfO₂, less this stack's.", "check_against_measurements": "This method missed its check: for six elements, differences between mean shifts were 0.32 V off, where 0.25 was allowed and predicting no change gives 0.44. That supports a large change's direction, and not its size. The other quantities are unchecked. No measured shift was compared for Ga. No measured shift was compared for Zr.", "limits": "There is no silicon channel, gate metal or fixed charge, and the layer was put at the interface by hand. The potentials have no explicit long-range electrostatics. PET-MAD's energies favour large dipoles more than r²SCAN's do, so it probably exaggerates differences between layers. The slab's free faces can set its gap. The melt's height is fixed by an assumed volume for each oxide, which the added thickness mostly repeats.", "note": "This is one small glass. Its step scatters from glass to glass by 0.6 to 1.2 V, depending on the layer, so only the mean of many is a prediction. A state's shares are as the DFT code divides it among the atoms, and another division would give other shares.", "zero_of_the_shifts": "The blank only adds HfO₂ to HfO₂, which should shift nothing, yet its vacuum step lies 0.26 ± 0.05 V from that of the stack with no layer, for an unknown cause. So the zero of these shifts is unsure by about that much, and those from the blank were mostly more negative than the measured ones. This layer's mean shift is negative from the blank and positive from the stack with no layer, so the calculation doesn't show which way it moves a threshold.", "threshold_shift_of_all_cells_V": {"mean": -0.152, "standard_error": 0.068, "cells": 128, "mean_from_the_stack_with_no_layer": 0.113}, "r2SCAN": {"vacuum_step_hafnia_less_silica_eV": -1.4, "slab_gap_eV": 4.332, "highest_filled_state_shares": {"O": 0.95, "Si": 0.0, "Hf": 0.02, "Ga": 0.0, "Zr": 0.02}, "lowest_empty_state_shares": {"O": 0.4, "Si": 0.0, "Hf": 0.59, "Ga": 0.0, "Zr": 0.01}, "threshold_shift_V": -0.149, "largest_force_left_eV_per_angstrom": 0.088, "dopants": {"Ga": {"effective_coordination_number": 3.98, "oxygen_bond_angstrom": 1.853, "share_of_its_oxygens_on_Si": 0.38, "share_of_its_oxygens_on_Hf": 0.88}, "Zr": {"effective_coordination_number": 5.48, "oxygen_bond_angstrom": 2.085, "share_of_its_oxygens_on_Si": 0.11, "share_of_its_oxygens_on_Hf": 0.82}}, "Si_O_Si_bridges": 45, "oxygens_on_one_Si": 6, "O_O_bonds": 0}, "structure_from_the_learned_potentials": {"cell_angstrom": [10.5, 10.5, 29.0], "elements": "O O Si O O O O O O O Si O O O Si Si O O Si Si O O Si Si O O Si O Si Si O Si Si Si Si Si O Si Si O Si O Si O O O O O Si O O O O O O Si O O O O O O O Si O O Si O O O O O Hf O O Hf O O O O O Hf Hf Hf O Hf O O O O Hf O O O Hf O O Hf Hf O O O O O O O Hf O O O Hf Hf Hf O O O O O O O O Hf O O O Hf Hf Hf O Hf O Hf O O Hf O O O O Hf Hf Hf O O Ga O O O Ga O O Zr O O O O Zr O O Zr O O O Zr Zr O Zr", "tags": "01011101001011010000100101111100011100000000010100001111011111011111100021121221221111222221221111221121121221112112212122112112122221121122122111111111111111111111111", "positions_angstrom": [[8.918, 8.432, 8.306], [2.995, 0.811, 11.862], [9.775, 1.052, 7.073], [7.938, 10.058, 10.031], [2.371, 4.326, 9.664], [5.572, 0.549, 10.934], [4.837, 8.443, 7.904], [0.522, 5.024, 11.386], [6.283, 1.078, 8.52], [0.777, 1.049, 6.486], [8.342, 7.352, 12.103], [5.702, 6.305, 5.476], [0.332, 9.732, 9.926], [5.0, 6.584, 9.907], [7.134, 6.383, 6.348], [4.215, 8.922, 13.803], [3.78, 4.45, 5.221], [2.109, 9.531, 5.361], [1.842, 8.138, 6.202], [5.511, 2.351, 7.875], [9.306, 8.225, 11.145], [2.535, 3.349, 7.175], [4.111, 5.93, 5.872], [7.903, 3.666, 10.289], [6.579, 3.515, 7.652], [2.925, 5.827, 11.792], [0.63, 0.857, 9.779], [3.894, 7.322, 13.858], [2.056, 4.602, 11.225], [9.271, 9.124, 9.789], [4.159, 5.885, 7.496], [8.142, 3.76, 7.374], [2.794, 3.078, 8.744], [1.744, 1.76, 12.306], [3.967, 5.935, 13.021], [9.846, 4.803, 12.444], [8.94, 2.442, 6.773], [2.239, 0.499, 6.059], [9.228, 8.556, 6.716], [8.087, 7.658, 5.946], [5.133, 6.892, 8.339], [8.111, 5.044, 6.349], [3.501, 2.99, 5.91], [4.367, 2.756, 8.944], [4.866, 2.257, 6.4], [0.492, 1.455, 11.29], [2.849, 6.98, 5.553], [6.44, 4.372, 10.364], [3.508, 9.333, 8.234], [3.264, 0.193, 7.34], [6.653, 6.576, 7.891], [2.259, 8.384, 7.771], [7.425, 6.655, 10.968], [10.171, 4.207, 13.942], [1.191, 1.579, 13.841], [4.124, 10.359, 11.181], [0.204, 7.961, 6.259], [2.286, 3.267, 12.101], [7.686, 2.084, 10.427], [5.442, 5.795, 12.385], [7.149, 5.237, 14.928], [3.097, 9.846, 14.404], [8.663, 4.085, 8.885], [6.879, 0.768, 9.999], [3.529, 9.762, 9.785], [8.714, 4.016, 11.635], [6.052, 5.842, 10.901], [1.891, 1.743, 9.193], [8.652, 2.604, 19.918], [9.102, 10.183, 6.464], [2.8, 1.732, 5.128], [9.939, 0.973, 8.693], [10.371, 7.997, 23.445], [6.974, 7.534, 18.21], [10.338, 10.244, 18.194], [6.87, 2.749, 23.448], [1.58, 2.614, 19.973], [1.624, 4.042, 23.82], [3.371, 1.274, 22.058], [6.874, 10.345, 18.218], [10.369, 9.248, 21.862], [3.371, 2.748, 23.446], [0.278, 2.752, 15.781], [9.587, 9.082, 16.471], [1.669, 3.965, 16.148], [6.825, 3.568, 16.146], [8.621, 1.603, 23.872], [3.371, 6.524, 22.06], [6.872, 6.524, 22.06], [8.619, 9.292, 23.82], [8.621, 5.411, 22.347], [5.037, 0.894, 16.519], [10.372, 6.526, 22.056], [1.62, 1.601, 23.87], [1.651, 1.172, 18.461], [8.603, 5.142, 20.206], [8.987, 3.716, 16.174], [10.398, 3.738, 19.743], [3.371, 7.998, 23.447], [5.12, 1.602, 23.871], [1.536, 10.404, 20.212], [8.868, 6.813, 16.092], [10.37, 1.275, 22.059], [7.67, 8.927, 15.945], [1.611, 5.118, 20.198], [5.121, 6.852, 23.872], [5.362, 6.199, 18.236], [6.87, 9.247, 21.863], [10.37, 3.999, 21.865], [6.875, 2.048, 14.914], [6.843, 8.974, 19.693], [8.638, 1.136, 18.428], [6.872, 7.996, 23.447], [5.135, 10.319, 20.205], [6.959, 2.387, 17.977], [5.117, 4.042, 23.82], [8.617, 4.044, 23.822], [4.873, 7.836, 19.44], [6.871, 1.274, 22.06], [7.082, 4.997, 18.097], [8.623, 6.851, 23.872], [5.121, 0.161, 22.347], [8.622, 10.381, 20.147], [10.402, 2.376, 18.021], [3.37, 3.998, 21.862], [3.376, 3.801, 19.742], [6.907, 3.711, 19.742], [1.62, 0.162, 22.344], [5.245, 5.131, 20.135], [5.12, 5.412, 22.348], [5.12, 9.292, 23.82], [8.619, 0.163, 22.347], [6.87, 3.997, 21.864], [10.347, 5.142, 18.264], [3.358, 9.081, 19.818], [1.619, 9.292, 23.818], [5.114, 6.72, 16.316], [1.716, 7.887, 19.679], [3.371, 9.246, 21.863], [10.371, 2.748, 23.448], [10.373, 8.999, 19.785], [1.62, 5.412, 22.348], [1.62, 6.851, 23.872], [3.304, 2.374, 18.262], [9.036, 5.27, 15.093], [5.001, 4.134, 16.719], [8.65, 7.857, 20.012], [5.174, 2.632, 19.926], [1.57, 0.032, 14.899], [8.752, 0.602, 16.422], [3.372, 5.345, 18.336], [8.665, 6.399, 18.517], [3.707, 4.797, 14.105], [1.381, 1.111, 16.385], [2.156, 6.686, 16.545], [5.583, 9.185, 14.651], [5.0, 1.143, 18.45], [7.474, 7.918, 13.312], [0.254, 9.3, 15.012], [1.484, 6.356, 18.325], [9.283, 6.258, 12.908], [4.41, 9.161, 12.207], [10.257, 7.754, 18.047], [6.661, 0.256, 15.727], [6.765, 7.341, 15.141], [3.275, 10.308, 18.289], [3.358, 5.123, 16.016]]}, "structure_after_r2SCAN": {"cell_angstrom": [10.5, 10.5, 29.0], "elements": "O O Si O O O O O O O Si O O O Si Si O O Si Si O O Si Si O O Si O Si Si O Si Si Si Si Si O Si Si O Si O Si O O O O O Si O O O O O O Si O O O O O O O Si O O Si O O O O O Hf O O Hf O O O O O Hf Hf Hf O Hf O O O O Hf O O O Hf O O Hf Hf O O O O O O O Hf O O O Hf Hf Hf O O O O O O O O Hf O O O Hf Hf Hf O Hf O Hf O O Hf O O O O Hf Hf Hf O O Ga O O O Ga O O Zr O O O O Zr O O Zr O O O Zr Zr O Zr", "tags": "01011101001011010000100101111100011100000000010100001111011111011111100021121221221111222221221111221121121221112112212122112112122221121122122111111111111111111111111", "positions_angstrom": [[8.918, 8.432, 8.306], [3.029, 0.819, 11.853], [9.775, 1.052, 7.073], [7.952, 10.05, 10.025], [2.39, 4.348, 9.636], [5.591, 0.535, 10.932], [4.837, 8.443, 7.904], [0.532, 5.037, 11.322], [6.283, 1.078, 8.52], [0.777, 1.049, 6.486], [8.37, 7.325, 12.054], [5.702, 6.305, 5.476], [0.357, 9.725, 9.894], [5.025, 6.585, 9.907], [7.134, 6.383, 6.348], [4.275, 8.898, 13.778], [3.78, 4.45, 5.221], [2.109, 9.531, 5.361], [1.842, 8.138, 6.202], [5.511, 2.351, 7.875], [9.334, 8.217, 11.121], [2.535, 3.349, 7.175], [4.111, 5.93, 5.872], [7.914, 3.647, 10.283], [6.579, 3.515, 7.652], [2.943, 5.834, 11.781], [0.642, 0.85, 9.762], [3.992, 7.293, 13.832], [2.071, 4.621, 11.193], [9.289, 9.125, 9.775], [4.159, 5.885, 7.496], [8.142, 3.76, 7.374], [2.794, 3.078, 8.744], [1.772, 1.763, 12.266], [4.019, 5.912, 12.984], [9.88, 4.797, 12.398], [8.94, 2.442, 6.773], [2.239, 0.499, 6.059], [9.228, 8.556, 6.716], [8.087, 7.658, 5.946], [5.133, 6.892, 8.339], [8.111, 5.044, 6.349], [3.501, 2.99, 5.91], [4.367, 2.756, 8.944], [4.866, 2.257, 6.4], [0.508, 1.433, 11.276], [2.849, 6.98, 5.553], [6.445, 4.335, 10.335], [3.508, 9.333, 8.234], [3.264, 0.193, 7.34], [6.653, 6.576, 7.891], [2.259, 8.384, 7.771], [7.478, 6.601, 10.918], [10.249, 4.206, 13.881], [1.231, 1.578, 13.801], [4.141, 10.352, 11.168], [0.204, 7.961, 6.259], [2.288, 3.273, 12.053], [7.71, 2.066, 10.424], [5.485, 5.749, 12.345], [7.25, 5.265, 14.866], [3.167, 9.795, 14.433], [8.663, 4.085, 8.885], [6.892, 0.76, 9.991], [3.527, 9.77, 9.779], [8.732, 4.005, 11.622], [6.086, 5.812, 10.864], [1.9, 1.746, 9.191], [8.774, 2.599, 19.841], [9.102, 10.183, 6.464], [2.8, 1.732, 5.128], [9.939, 0.973, 8.693], [10.506, 7.978, 23.348], [7.097, 7.544, 18.113], [10.447, 10.249, 18.101], [7.006, 2.73, 23.35], [1.71, 2.615, 19.875], [1.759, 4.024, 23.722], [3.506, 1.255, 21.96], [7.018, 10.352, 18.152], [10.504, 9.23, 21.764], [3.506, 2.729, 23.348], [0.355, 2.755, 15.717], [9.683, 9.089, 16.394], [1.749, 3.958, 16.103], [6.938, 3.584, 16.072], [8.756, 1.584, 23.774], [3.506, 6.506, 21.962], [7.007, 6.505, 21.962], [8.755, 9.273, 23.722], [8.756, 5.393, 22.249], [5.205, 0.9, 16.423], [10.507, 6.508, 21.958], [1.755, 1.582, 23.772], [1.785, 1.174, 18.37], [8.729, 5.142, 20.11], [9.093, 3.75, 16.126], [10.518, 3.737, 19.646], [3.506, 7.979, 23.349], [5.256, 1.583, 23.774], [1.671, 10.403, 20.112], [8.958, 6.828, 16.039], [10.506, 1.256, 21.961], [7.778, 8.958, 15.835], [1.733, 5.117, 20.098], [5.257, 6.833, 23.774], [5.485, 6.209, 18.161], [7.005, 9.228, 21.765], [10.505, 3.98, 21.768], [7.007, 2.1, 14.81], [6.974, 8.973, 19.598], [8.756, 1.143, 18.349], [7.008, 7.978, 23.349], [5.261, 10.325, 20.109], [7.087, 2.405, 17.891], [5.252, 4.024, 23.722], [8.753, 4.025, 23.724], [5.005, 7.85, 19.351], [7.006, 1.256, 21.962], [7.208, 5.009, 18.006], [8.758, 6.832, 23.774], [5.256, 0.143, 22.249], [8.766, 10.379, 20.064], [10.514, 2.384, 17.948], [3.506, 3.979, 21.764], [3.502, 3.793, 19.642], [7.04, 3.715, 19.647], [1.755, 0.143, 22.247], [5.38, 5.134, 20.041], [5.256, 5.393, 22.25], [5.255, 9.273, 23.722], [8.755, 0.144, 22.249], [7.006, 3.978, 21.766], [10.466, 5.146, 18.173], [3.496, 9.092, 19.721], [1.754, 9.274, 23.72], [5.214, 6.731, 16.254], [1.864, 7.898, 19.564], [3.506, 9.228, 21.765], [10.506, 2.729, 23.35], [10.506, 8.999, 19.684], [1.755, 5.394, 22.25], [1.755, 6.833, 23.774], [3.434, 2.382, 18.156], [9.132, 5.29, 15.034], [5.124, 4.148, 16.648], [8.787, 7.856, 19.906], [5.303, 2.635, 19.824], [1.639, 0.032, 14.836], [8.868, 0.623, 16.323], [3.496, 5.348, 18.256], [8.79, 6.4, 18.411], [3.759, 4.759, 14.048], [1.475, 1.11, 16.317], [2.284, 6.687, 16.467], [5.661, 9.19, 14.579], [5.135, 1.146, 18.35], [7.485, 7.9, 13.24], [0.327, 9.293, 14.926], [1.599, 6.356, 18.239], [9.321, 6.25, 12.871], [4.416, 9.143, 12.181], [10.394, 7.758, 17.951], [6.79, 0.281, 15.558], [6.846, 7.351, 15.099], [3.414, 10.324, 18.194], [3.452, 5.101, 15.961]]}, "run_times": ["melt and quench of 2 cells with the learned potential PET-MAD, 64 runs (167 atoms): 3,161 to 8,061 s each on 4 vCPUs (AMD EPYC).", "r²SCAN relaxation, 128 runs (167 atoms): 102 to 1,540 s each on 16 vCPUs (AMD EPYC, Intel Xeon).", "HSE06 single point, 4 runs (167 atoms): 429 to 644 s each on 16 vCPUs (AMD EPYC)."]}